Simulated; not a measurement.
{"formula": "Sc2MgHf2", "space_group": "R-3m", "property": "electric field gradients and quadrupole couplings", "method": {"name": "r²SCAN", "program": "dft", "known_error": "In our tests on 74 crystals, none a known magnet or with a U, 83 quadrupole couplings lay typically 10% from the measured ones, but small ones can be far off, and in four salts with nearly degenerate d orbitals Fe's Mössbauer splittings were mostly 1.6 to 3 times too large."}, "notes": ["The gradients are for atoms at rest. Vzz is the tensor's principal value of largest size. A coupling is the size of eQVzz/h, for the isotope's tabulated quadrupole moment Q (Stone, IAEA, INDC(NDS)-0833, 2021).", "Spin–orbit coupling is left out, which can move the gradients at and beside Hf. In our tests it moved some heavy elements' by next to nothing, and Bi's in Bi₂Se₃ by over half.", "The gradients are those of the magnetic state, whose order, uneven filling of the orbitals or slight distortion can give a site a gradient or an asymmetry that the structure's symmetry forbids. Where it makes a site's atoms differ, the largest is given. An NQR line leaves out the hyperfine field of that order, which would split it."], "caution": "Some of these results are doubtful; see the notes after them.", "values": {"sites": {"Sc": {"Vzz_1e21_V_per_m2": -0.82, "asymmetry": 0.0, "Vzz_axis": "along c", "isotope": "45Sc", "quadrupole_coupling_size_MHz": 4.35, "highest_NQR_line_MHz": 0.931}, "Mg": {"Vzz_1e21_V_per_m2": -1.65, "asymmetry": 0.0, "isotope": "25Mg", "quadrupole_coupling_size_MHz": 7.92, "highest_NQR_line_MHz": 2.38}, "Hf": {"Vzz_1e21_V_per_m2": 11.2, "asymmetry": 0.0, "isotope": "177Hf", "quadrupole_coupling_size_MHz": 914, "highest_NQR_line_MHz": 196}}}, "structure": {"cell": {"a": 3.212, "c": 39.313}, "sites": [["Sc", "6c", 0, 0, 0.4023], ["Mg", "3a", 0, 0, 0], ["Hf", "6c", 0, 0, 0.1985]], "relaxed_in": "r²SCAN", "starting_structure": "a calculated one from the Alexandria database"}, "ground_state": {"method": "r²SCAN", "program": "dft", "energy_above_hull_meV_per_atom": 59, "magnetic_order": "antiferromagnetic"}, "notes_on_the_results": {"notes": ["At Mg and Hf, a coarser mesh of k-points may change the gradient by up to a quarter, or by 0.04 × 10²¹ V/m² where it is small.", "The remaining notes are on the crystal's structure and ground state.", "DFT often gives a metal weak moments that the real one lacks, so this one's may not be real."]}, "run_times": {"this_property": ["r²SCAN single point with electric field gradients, 2 runs (10 atoms, spin-polarised): 66 s (800 k-points) and 6.3 min (2,312 k-points) on 16 vCPUs (Intel Xeon)."]}}